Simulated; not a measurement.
{"material": "amorphous C₅₆Si₂₆H₁₈ at 2.434 g/cm³", "family": "covalent amorphous films", "design": {"base": "C", "second": "H", "second_percent": 18, "third": "Si", "third_percent": 26, "fourth": null, "fourth_percent": 0, "packing": 94}, "nominal_atomic_percent": {"C": 56.0, "H": 18.0, "Si": 26.0}, "method": "One cell of this glass, which learned potentials quenched from the melt and DFT then relaxed. One cell's values scatter about the glass's. Springs hindered gas molecules from forming while it was hot, and where there is Si they also hinder any O from bonding to C or H. The density is an input. So fast a quench leaves far more dangling bonds than a real film has, and the composition may really crystallise or unmix. VASP then calculated the cells in r²SCAN+rVV10 at one k-point, without spin. A cell counts as relaxed if no force is over 0.15 eV/Å. A learned potential proposes how the ions follow a strain or a field, and directions in which it slides are pinned. That can leave one cell's modulus a fifth too high. The moduli are Voigt's averages, an upper bound. Neighbours are counted within 0.4 Å of the sum of their covalent radii but not across four-membered rings, and their means are over the atoms other than hydrogen. The mean bond length averages each kind of bond's median, and leaves out bonds to hydrogen. The formation energy is from the elements' crystals and molecules, whose runs had their own cutoff and k-meshes, with no correction. The electrons' responses are plain r²SCAN's. The spectrum is of independent electrons on a finer mesh, with the empty bands raised by HSE06's shift. The index is at 633 nm, from ε∞ in a finite field, with that spectrum's dispersion. A defect's absorption can pull a cell's index below √ε∞.", "check_against_measurements": {"summary": "Against measurements on deposited films, at their measured densities, this method's mean error, and its root-mean-square error in a change, were: Young's modulus 15% high and 31% (9 cases, and 4 with no value); index 31% high and 76% (10 cases, and 7 with no value); dielectric constant κ 4% low and 23% (13 cases, and 1 with no value). Over amorphous materials of all sorts, they were 1% high and 2% for 50 bond lengths, and 1% high and 13% for 53 coordination numbers. The index did no better than predicting no change. No formation energy or thermal conductivity was compared.", "properties": {"Young's modulus": {"bar": "missed, with an error in a change of 31%, against a bar of 22% and 143% for predicting no change", "least_change_taken_as_resolved": "37%"}, "dielectric constant κ": {"bar": "missed, with an error in a change of 23%, against a bar of 15% and 40% for predicting no change", "least_change_taken_as_resolved": "27%"}, "mean bond length": {"bar": "missed, with an error in a change of 2.7% among films, against a bar of 2% and 22% for predicting no change", "least_change_taken_as_resolved": "4%"}, "mean coordination number": {"bar": "missed, with an error in a change of 13% (15% among films), against a bar of 10% and 69% for predicting no change", "least_change_taken_as_resolved": "17%"}}, "failed": {"refractive index": "an error in a change of 76%, against a bar of 3.5% and 18% for predicting no change"}}, "atoms_in_the_cell": {"C": 63, "H": 20, "Si": 29}, "density_g_per_cm3": 2.434, "youngs_modulus_gpa": 199.021, "mean_coordination": 3.609, "mean_bond_length_angstrom": 1.767, "formation_energy_ev_per_atom": 0.331, "pressure_gpa": 2.179, "bulk_modulus_gpa": 131.848, "shear_modulus_gpa": 79.709, "hse06_gap_between_levels_at_gamma_ev": 0.404, "failures": ["It gave no response to a field. Its gap in r²SCAN is under 0.25 eV, which is too narrow for a finite field."], "structure_from_the_learned_potential": {"cubic_cell_side_angstrom": 10.278, "positions_angstrom": {"C": [[8.563, 2.776, 7.579], [0.459, 6.466, 7.246], [0.378, 3.075, 4.717], [0.486, 9.065, 8.997], [4.84, 2.541, 3.277], [5.15, 6.18, 9.051], [2.123, 6.163, 9.88], [9.586, 3.899, 3.948], [6.194, 7.27, 6.394], [1.97, 8.191, 4.569], [8.046, 7.376, 8.616], [10.109, 0.314, 2.856], [3.121, 7.815, 7.412], [4.427, 5.669, 5.259], [1.91, 1.371, 3.864], [6.68, 9.908, 5.531], [6.345, 8.778, 6.607], [6.037, 2.737, 2.533], [4.448, 3.465, 6.283], [3.189, 0.652, 3.744], [3.024, 9.83, 9.589], [6.444, 1.481, 2.05], [3.056, 5.826, 5.135], [0.614, 0.65, 4.151], [2.189, 9.672, 0.385], [0.857, 9.242, 0.168], [8.132, 0.025, 5.437], [4.143, 3.544, 3.974], [6.972, 5.137, 3.054], [8.838, 5.046, 4.777], [6.725, 2.997, 6.069], [4.942, 4.28, 5.029], [5.185, 6.837, 5.574], [0.855, 3.846, 5.936], [4.4, 1.227, 3.18], [1.733, 2.73, 3.967], [6.636, 4.631, 0.681], [3.05, 2.531, 9.944], [6.96, 6.13, 0.893], [7.355, 4.828, 4.435], [8.529, 8.503, 1.26], [7.795, 3.774, 1.053], [7.456, 1.264, 1.132], [4.059, 3.262, 9.143], [10.004, 4.091, 9.066], [8.101, 2.415, 0.486], [8.197, 0.168, 8.918], [9.299, 3.936, 7.871], [2.863, 2.568, 0.975], [7.077, 6.288, 2.35], [6.458, 4.043, 5.1], [5.599, 2.746, 6.808], [6.087, 9.066, 9.887], [2.375, 5.113, 4.063], [1.642, 3.23, 6.889], [6.716, 3.972, 2.135], [5.474, 0.45, 2.53], [8.024, 2.387, 6.294], [1.936, 0.077, 6.643], [8.688, 1.33, 5.507], [2.763, 3.714, 3.944], [1.611, 5.683, 3.089], [10.167, 1.608, 5.173]], "H": [[4.527, 7.447, 1.21], [2.511, 9.855, 1.409], [0.388, 2.911, 1.18], [6.076, 0.511, 5.793], [3.791, 2.626, 5.916], [4.652, 7.669, 5.113], [2.449, 1.828, 9.378], [9.045, 0.345, 3.11], [2.391, 5.374, 0.304], [10.008, 4.297, 3.033], [4.185, 4.957, 0.964], [2.128, 7.096, 0.168], [5.107, 10.086, 1.715], [1.32, 5.019, 2.281], [8.68, 4.384, 1.232], [7.103, 4.921, 7.592], [10.254, 1.144, 2.159], [2.152, 1.917, 1.45], [3.399, 3.244, 1.615], [8.81, 3.203, 3.634]], "Si": [[8.573, 6.936, 0.068], [2.118, 9.246, 8.124], [7.198, 9.003, 8.316], [10.254, 8.983, 1.764], [5.348, 2.033, 8.494], [0.979, 9.536, 5.297], [9.678, 7.909, 7.858], [7.597, 1.935, 8.951], [4.53, 9.058, 7.05], [7.618, 9.868, 0.355], [5.583, 7.338, 0.171], [5.013, 4.61, 10.067], [0.918, 7.374, 3.268], [5.961, 9.332, 3.779], [9.145, 6.96, 4.338], [0.85, 1.523, 6.904], [3.384, 6.285, 8.448], [10.007, 0.586, 8.809], [9.826, 5.048, 6.443], [9.944, 2.593, 10.215], [7.649, 7.937, 2.861], [3.554, 0.535, 5.867], [2.087, 7.046, 6.113], [0.433, 5.801, 9.187], [4.72, 10.116, 9.152], [3.54, 9.111, 4.093], [3.206, 4.061, 7.585], [6.687, 6.285, 7.892], [9.201, 8.795, 5.781]]}}, "structure_relaxed_by_dft": {"cubic_cell_side_angstrom": 10.278, "positions_angstrom": {"C": [[8.622, 2.779, 7.584], [0.455, 6.508, 7.258], [0.367, 3.065, 4.691], [0.466, 9.128, 8.984], [4.839, 2.521, 3.28], [5.165, 6.199, 9.048], [2.143, 6.17, 9.889], [9.582, 3.903, 3.922], [6.205, 7.266, 6.383], [1.953, 8.165, 4.565], [8.053, 7.384, 8.609], [10.072, 0.254, 2.874], [3.126, 7.854, 7.426], [4.412, 5.665, 5.264], [1.888, 1.353, 3.846], [6.657, 9.922, 5.516], [6.338, 8.788, 6.601], [6.031, 2.732, 2.523], [4.477, 3.478, 6.316], [3.196, 0.618, 3.774], [3.017, 9.912, 9.582], [6.449, 1.473, 2.051], [3.034, 5.817, 5.15], [0.598, 0.629, 4.144], [2.199, 9.672, 0.387], [0.879, 9.231, 0.172], [8.102, 0.054, 5.418], [4.13, 3.528, 3.985], [6.974, 5.13, 3.048], [8.824, 5.021, 4.785], [6.74, 3.029, 6.097], [4.937, 4.272, 5.033], [5.16, 6.832, 5.615], [0.842, 3.855, 5.918], [4.402, 1.212, 3.167], [1.713, 2.706, 3.938], [6.649, 4.618, 0.67], [3.038, 2.566, 9.958], [6.967, 6.13, 0.885], [7.348, 4.817, 4.435], [8.53, 8.496, 1.266], [7.806, 3.765, 1.052], [7.486, 1.263, 1.154], [4.046, 3.298, 9.158], [10.039, 4.102, 9.108], [8.131, 2.409, 0.502], [8.19, 0.18, 8.905], [9.316, 3.949, 7.911], [2.874, 2.587, 0.996], [7.081, 6.279, 2.339], [6.447, 4.04, 5.097], [5.634, 2.781, 6.863], [6.087, 9.079, 9.896], [2.363, 5.085, 4.09], [1.669, 3.239, 6.855], [6.723, 3.967, 2.123], [5.48, 0.437, 2.519], [8.052, 2.424, 6.291], [1.946, 0.054, 6.597], [8.691, 1.351, 5.503], [2.766, 3.697, 3.925], [1.62, 5.646, 3.086], [10.164, 1.611, 5.157]], "H": [[4.514, 7.466, 1.204], [2.546, 9.801, 1.418], [0.416, 2.787, 1.192], [6.031, 0.521, 5.762], [3.827, 2.628, 5.963], [4.636, 7.671, 5.151], [2.409, 1.892, 9.377], [9.02, 0.155, 3.183], [2.413, 5.323, 0.252], [10.026, 4.333, 3.028], [4.2, 5.018, 0.998], [2.145, 7.063, 0.247], [5.104, 10.078, 1.7], [1.361, 4.981, 2.263], [8.691, 4.381, 1.238], [7.119, 4.907, 7.597], [10.082, 1.113, 2.19], [2.151, 1.948, 1.475], [3.426, 3.266, 1.622], [8.81, 3.211, 3.575]], "Si": [[8.568, 6.952, 0.076], [2.112, 9.286, 8.116], [7.194, 9.011, 8.319], [10.264, 8.958, 1.753], [5.356, 2.057, 8.542], [0.968, 9.509, 5.27], [9.677, 7.942, 7.872], [7.602, 1.955, 8.972], [4.522, 9.097, 7.046], [7.64, 9.865, 0.353], [5.587, 7.354, 0.172], [5.011, 4.632, 10.087], [0.907, 7.327, 3.259], [5.939, 9.313, 3.781], [9.141, 6.952, 4.36], [0.898, 1.538, 6.848], [3.395, 6.324, 8.464], [9.988, 0.659, 8.742], [9.842, 5.057, 6.46], [9.977, 2.578, 10.195], [7.649, 7.926, 2.865], [3.546, 0.517, 5.803], [2.074, 7.058, 6.131], [0.433, 5.814, 9.229], [4.734, 10.136, 9.137], [3.494, 9.042, 3.955], [3.191, 4.096, 7.598], [6.705, 6.282, 7.893], [9.165, 8.805, 5.778]]}}, "run_times": ["melt and quenches on learned NEPs in LAMMPS, and an anneal on PET-MAD-S 1.6, 6 runs (111 to 112 atoms): 5,021 to 5,201 s each on 4 vCPUs (AMD EPYC).", "r²SCAN+rVV10 relaxation in VASP, 6 runs (111 to 112 atoms): 362 to 1,076 s each on 16 vCPUs (AMD EPYC, Intel Xeon).", "r²SCAN response to a field in VASP, with no result, 2 runs: 37 to 61 s each on 16 vCPUs (AMD EPYC, Intel Xeon).", "r²SCAN+rVV10 elastic constants in VASP, 6 runs (111 to 112 atoms): 378 to 847 s each on 16 vCPUs (AMD EPYC, Intel Xeon).", "HSE06 levels in VASP, 4 runs (111 to 112 atoms): 63 to 601 s each on 16 vCPUs (AMD EPYC).", "r²SCAN optical spectrum in VASP, 4 runs (111 to 112 atoms): 245 to 519 s each on 16 vCPUs (AMD EPYC, Intel Xeon).", "r²SCAN response to a field in VASP, 2 runs (111 to 112 atoms): 1,367 to 1,619 s each on 16 vCPUs (AMD EPYC, Intel Xeon).", "r²SCAN+rVV10 force constants in VASP, 2 runs (111 to 112 atoms): 621 to 799 s each on 16 vCPUs (AMD EPYC)."]}